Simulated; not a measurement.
{"formula": "LaCoRuP2", "space_group": "I-4m2", "property": "plasma frequency and Fermi velocity", "method": {"name": "r²SCAN", "program": "The DFT code and BoltzTraP2 26.3.1", "known_error": "In our tests on 28 metals, its plasma frequencies missed the measured ones by 13% in the median and were mostly too high, most of all in the magnets Fe and FeSn, at 1.7 and 2.6 times the measured."}, "notes": ["BoltzTraP2 interpolated the bands from 210 irreducible k-points. The sums over the Fermi surface are at 300 K, without spin–orbit coupling. The plasma frequency is Drude's, unscreened. All electrons are taken to have one mean free path λ, which isn't calculated. Correlations that make electrons heavier are left out.", "The remaining notes are on the crystal's structure and ground state.", "r²SCAN puts the magnetic metals Cr, Fe and Co too low in energy beside many of their compounds, so one that has been made can seem unstable, most of all where that element is among its competing phases."], "structure": {"cell": {"a": 3.832, "c": 11.528}, "sites": [["La", "2a", 0, 0, 0], ["Co", "2c", 0, 0.5, 0.25], ["Ru", "2d", 0, 0.5, 0.75], ["P", "4e", 0, 0, 0.3546]], "relaxed_in": "r²SCAN", "starting_structure": "a calculated one from the Alexandria database"}, "values": {"plasma_frequency_eV": 3.81, "rms_fermi_velocity_1e5_m_per_s": 5.02, "resistivity_times_mean_free_path_1e-16_ohm_m2": 17.7, "lowest_plasma_frequency_eV": 3.68, "highest_plasma_frequency_eV": 4.04, "resistivity_times_mean_free_path_along_best_axis_1e-16_ohm_m2": 14.3, "resistivity_times_mean_free_path_along_worst_axis_1e-16_ohm_m2": 20.2}, "ground_state": {"method": "r²SCAN", "program": "dft", "energy_above_hull_meV_per_atom": 20, "magnetic_order": "none"}, "notes_on_the_results": {"notes": ["The plasma frequency is 3.68 eV in the ab plane and 4.04 along c, with a root mean square of 3.81. On their own k-mesh, these sums have 0.37 states per eV and atom at the Fermi level.", "The resistivity times λ is 20.2 × 10⁻¹⁶ Ω m² in the ab plane and 14.3 along c, with a harmonic mean of 17.7."]}, "run_times": {"this_property": ["r²SCAN single point with band energies, 3 runs (5 atoms, 512 k-points): from 6 s (bands at 89 k-points) to 33 s (bands at 320 k-points) on 4 vCPUs, summing to 48 s.", "BoltzTraP2, band interpolation and Boltzmann transport, 2 runs (5 atoms, 4 bands): 4 s (89 irreducible k-points) and 4 s (210 irreducible k-points) on 4 vCPUs (AMD EPYC).", "Together these used 3.7 vCPU-minutes."]}}